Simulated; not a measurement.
{"formula": "DyNi4P2", "space_group": "P4_2/mnm", "property": "plasma frequency and Fermi velocity", "method": {"name": "r²SCAN", "program": "Our DFT code and BoltzTraP2 26.3.1", "known_error": "In our tests on 28 metals, its plasma frequencies missed the measured ones by 13% in the median and were mostly too high, most of all in the magnets Fe and FeSn, at 1.7 and 2.6 times the measured."}, "notes": ["BoltzTraP2 interpolated the bands from 1890 irreducible k-points. The sums over the Fermi surface are at 300 K, without spin–orbit coupling. The plasma frequency is Drude's, unscreened. All electrons are taken to have one mean free path λ, which isn't calculated. Correlations that make electrons heavier are left out.", "The remaining notes are on the crystal's structure and ground state.", "Dy is calculated as trivalent, with its 4f electrons held in the core, so their moment and levels are left out. Its PAW file is pslibrary's, regenerated with an added f projector that was set by agreement with VASP."], "structure": {"cell": {"a": 7.055, "c": 3.567}, "sites": [["Dy", "2a", 0, 0, 0], ["Ni", "8i", 0.1634, 0.5842, 0], ["P", "4f", 0.2793, 0.2793, 0]], "relaxed_in": "r²SCAN", "starting_structure": "a calculated one from the Materials Project"}, "values": {"plasma_frequency_eV": 2.73, "rms_fermi_velocity_1e5_m_per_s": 2.26, "resistivity_times_mean_free_path_1e-16_ohm_m2": 16.6, "lowest_plasma_frequency_eV": 2.52, "highest_plasma_frequency_eV": 3.1, "resistivity_times_mean_free_path_along_best_axis_1e-16_ohm_m2": 13.1, "resistivity_times_mean_free_path_along_worst_axis_1e-16_ohm_m2": 19.2}, "ground_state": {"method": "r²SCAN", "program": "our DFT code", "energy_above_hull_meV_per_atom": 7, "magnetic_order_without_4f_moments": "none"}, "notes_on_the_results": {"notes": ["The plasma frequency is 2.52 eV in the ab plane and 3.10 along c, with a root mean square of 2.73. On their own k-mesh, these sums have 0.71 states per eV and atom at the Fermi level.", "The resistivity times λ is 19.2 × 10⁻¹⁶ Ω m² in the ab plane and 13.1 along c, with a harmonic mean of 16.6."]}, "run_times": {"this_property": ["Our DFT code, r²SCAN single point with band energies (14 atoms, 252 k-points, bands at 54 k-points): 27 s on 4 vCPUs (AMD EPYC).", "Our DFT code, r²SCAN single point with band energies, 10 runs (14 atoms, 252 k-points): from 11 s (bands at 125 k-points) to 34 s (bands at 630 k-points) on 16 vCPUs (AMD EPYC), summing to 3.6 min.", "BoltzTraP2, band interpolation and Boltzmann transport, 5 runs (14 atoms, 8 bands): from 3 s (54 irreducible k-points) to 26 s (1,890 irreducible k-points) on 4 vCPUs (AMD EPYC), summing to 40 s.", "Together these used 63 vCPU-minutes."]}}